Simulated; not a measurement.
{"molecule": "ClF2", "what": "The cross section and rate for the ionisation of chlorine difluoride by electrons, with its polarisability, in the gas", "formula": "ClF2", "about": "Each species is calculated as one molecule in vacuum, in its lowest form found. Molecules are chosen to fill series, and some have never been made.", "series": ["The ions of MF2, in the gas", "The ions of ClFₙ, in the gas"], "method": {"structure": "The lowest form found of the neutral, a doublet, from starts that the learned potential OrbMol-v2 proposed. It was relaxed in ωB97X-D3(BJ), in PySCF.", "cross_section": "The binary-encounter-Bethe (BEB) model of Kim and Rudd (Phys. Rev. A 50, 3954), a formula with no fitted constant, on the binding and kinetic energies of Hartree–Fock orbitals from PySCF 2.15.1. Those are in def2-TZVP. The level with the largest share (93%) of the orbital that ωB97X-D3(BJ)'s ion lacks is moved to ωB97M-V's vertical ionisation energy, as is any that lies above that, and the others keep Hartree–Fock's energies, which are often too deep. The rates depend strongly on those levels, so they're rougher than the peak. It's the total over all the ions that a collision gives, but leaves out excitation followed by autoionisation. Orbitals of like energies are listed together. Atoms beyond Ne have that basis uncontracted, and SBKJC core potentials, after Huo and Kim (Chem. Phys. Lett. 319, 576). Ionisation from those cores is left out.", "on_G₀W₀'s_levels": "The same sum, on ωB97X-D3(BJ)'s orbitals in that basis, with their binding energies from PySCF's G₀W₀ (density-fitted, by analytic continuation), and with no level moved. Each estimates a band of the photoelectron spectrum, without spin–orbit coupling, though beyond about 20 eV a real band often breaks up into satellites. Levels that DFT puts deeper than 40 eV only keep DFT's energies, and are marked so. A level's make-up is Löwdin's, in the free atoms' orbitals. Each spin has levels of its own, which only roughly stand for the ion's multiplets.", "dipole_and_polarisability": "ωB97M-V without its VV10 term, in PySCF, with all electrons in x2c-TZVPPall and diffuse functions. The polarisability is the electronic part alone, from the dipole in small static fields."}, "checks_against_measurements": ["On 13 measured peak cross sections of main-group molecules (etchants, CO2 and halides of Si, Ga, Ge and Sn), BEB on Hartree–Fock's levels is off by a mean of 1.54 Å² (20.6%), and it misses the limits that were set beforehand (20% in values, 50% in their differences, and 85% of those with the right sign). Its mean signed error is -9.8%, and its largest is 3.71 Å². Its differences between related molecules are 38% off, and 10 of the 11 that are clearly not zero have the right sign. On those 13, BEB on G₀W₀'s levels is off by 22.7%, and misses the limits too. On 7 more (alcohols, oxides of nitrogen and C2H2), which are too few to judge, the two are off by 12.5% and 20.6%, or 16.1% and 19.5% with a rough value for SiMe4.", "The rates, and the cross sections away from the peak, aren't checked.", "On 240 measured photoelectron bands up to 20 eV, of 50 small closed-shell molecules with no metal (matched in order), G₀W₀ is off by a mean of 0.24 eV (1.6%) and at most 1.0 eV, which passes the limit of 3% that was set beforehand. On 58 measured first bands of closed shells, many with heavy atoms, G₀W₀ is off by a mean of 0.15 eV (1.3%) and at most 0.5 eV, which passes the limit of 3% that was set beforehand. Radicals' aren't checked.", "On 16 measured polarisabilities (of hydrides, halides, three metallocenes and OsO4), ωB97M-V is off by a mean of 0.31 Å³ (3.6%), which passes the limit of 6% that was set beforehand, as do its trends. It had no case like this one, so this counts as unchecked."], "vertical_ionisation_energy_eV": {"ωB97M-V": 12.7, "PBE0-D3(BJ)": 12.56, "r²SCAN-D4": 12.22, "B2GP-PLYP-D3(BJ)": 12.86, "CCSD(T)": 12.64}, "Hartree–Fock_orbitals_[binding_eV,kinetic_eV,electrons]": [[13.7, 46.4, 1, "moved to the ionisation energy"], [14.3, 46.5, 1], [14.8, 53.7, 2], [16.9, 75.1, 1], [17.2, 83.3, 1], [18.7, 75.2, 1], [18.7, 85.2, 1], [19.4, 86.5, 2], [19.6, 68.1, 1], [20.3, 68.7, 2], [20.7, 67.2, 1], [22.7, 74.5, 1], [30.2, 36.3, 1], [31.9, 36.5, 1], [43.1, 97.2, 2], [45.0, 101.8, 2], [716.9, 1013.5, 4]], "BEB_cross_section_Å²": {"15 eV": 0.0906, "20 eV": 0.632, "30 eV": 2.08, "50 eV": 3.73, "70 eV": 4.41, "100 eV": 4.7, "200 eV": 4.23, "500 eV": 2.74, "1000 eV": 1.73}, "its_peak": {"eV": 107, "Å²": 4.7}, "BEB_rate_coefficient_for_Maxwellian_electrons_m³_per_s": {"kT = 2 eV": {"value": 1.7e-17, "with_the_methods'_highest_and_lowest_ionisation_energies": [1.6e-17, 2e-17]}, "kT = 3 eV": {"value": 2.4e-16, "with_the_methods'_highest_and_lowest_ionisation_energies": [2.4e-16, 2.6e-16]}, "kT = 5 eV": {"value": 2.6e-15, "with_the_methods'_highest_and_lowest_ionisation_energies": [2.5e-15, 2.7e-15]}, "kT = 10 eV": {"value": 2e-14, "with_the_methods'_highest_and_lowest_ionisation_energies": [2e-14, 2e-14]}}, "on_G₀W₀'s_levels": {"G₀W₀_levels_[binding_eV,kinetic_eV,electrons,make-up]": [[12.7, 58.9, 1, "59% Cl 3p, 40% F 2p"], [13.1, 60.0, 1, "58% Cl 3p, 42% F 2p"], [13.1, 67.8, 1, "49% Cl 3p, 47% F 2p"], [14.6, 79.7, 1, "77% F 2p"], [15.0, 83.7, 2, "91% F 2p"], [15.9, 85.4, 2, "99% F 2p"], [16.2, 85.9, 1, "99% F 2p"], [16.5, 58.7, 1, "64% F 2p, 36% Cl 3p"], [17.2, 56.4, 2, "58% F 2p, 40% Cl 3p"], [17.9, 53.5, 1, "52% F 2p, 46% Cl 3p"], [19.2, 67.1, 1, "65% F 2p, 26% Cl 3p"], [19.7, 69.8, 1, "68% F 2p, 24% Cl 3p"], [26.9, 42.1, 1, "69% Cl 3s"], [27.9, 42.4, 1, "70% Cl 3s"], [37.2, 102.7, 2, "88% F 2s"], [37.6, 90.2, 2, "82% F 2s"], [674.7, 1012.9, 4, "100% F 1s", "DFT's"]], "BEB_cross_section_Å²": {"15 eV": 0.155, "20 eV": 1.01, "30 eV": 2.74, "50 eV": 4.6, "70 eV": 5.32, "100 eV": 5.58, "200 eV": 4.95, "500 eV": 3.18, "1000 eV": 2.0}, "its_peak": {"eV": 102, "Å²": 5.58}, "BEB_rate_coefficient_for_Maxwellian_electrons_m³_per_s": {"kT = 2 eV": 2.6e-17, "kT = 3 eV": 3.7e-16, "kT = 5 eV": 3.6e-15, "kT = 10 eV": 2.6e-14}, "agreement": "Its first level, at 12.69 eV, is within 1% of ωB97M-V's vertical ionisation energy. Its peak is 19% above that on Hartree–Fock's levels, and its rate at kT = 3 eV is 51% above theirs."}, "in_ωB97M-V": {"dipole_moment_D": 0.65, "mean_polarisability_Å³": 3.82}, "atoms_in_ωB97X-D3(BJ)_Å": "Cl 0.000 0.000 0.000; F -1.177 0.594 1.077; F 0.624 -0.303 -1.554", "run_times": ["ωB97X-D3(BJ) relaxations of a neutral species, with its vibrations, and its single points in four functionals and with spin–orbit coupling, and its ions at that structure, its Hartree–Fock orbitals and its dipole in small fields, in PySCF (3 atoms): 105 s on 4 vCPUs (AMD EPYC).", "ωB97X-D3(BJ) single points of a neutral and its cation, with the neutral's Hartree–Fock orbitals and G0W0 levels, in PySCF (3 atoms): 22 s on 4 vCPUs (AMD EPYC)."]}